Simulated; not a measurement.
{"formula": "CoPd6Ag", "space_group": "P4/mmm", "property": "plasma frequency and Fermi velocity", "method": {"name": "r²SCAN", "program": "The DFT code and BoltzTraP2 26.3.1", "known_error": "In our tests on 28 metals, its plasma frequencies missed the measured ones by 13% in the median and were mostly too high, most of all in the magnets Fe and FeSn, at 1.7 and 2.6 times the measured."}, "notes": ["BoltzTraP2 interpolated the bands from 10710 irreducible k-points. The sums over the Fermi surface are at 300 K, without spin–orbit coupling. The plasma frequency is Drude's, unscreened. All electrons are taken to have one mean free path λ, which isn't calculated. Correlations that make electrons heavier are left out.", "These are the figures of the magnetic order that is given, and can change much with that order.", "The remaining notes are on the crystal's structure and ground state.", "r²SCAN puts the magnetic metals Cr, Fe and Co too low in energy beside many of their compounds, so one that has been made can seem unstable, most of all where that element is among its competing phases.", "r²SCAN can give a metal moments that are too large, or that the real one lacks, and can choose the wrong order."], "caution": "The crystal's structure or ground state is in some doubt; see the notes after the results.", "values": {"plasma_frequency_eV": 4.28, "rms_fermi_velocity_1e5_m_per_s": 3.11, "resistivity_times_mean_free_path_1e-16_ohm_m2": 10.8, "lowest_plasma_frequency_eV": 3.22, "highest_plasma_frequency_eV": 4.73, "resistivity_times_mean_free_path_along_best_axis_1e-16_ohm_m2": 9.2, "resistivity_times_mean_free_path_along_worst_axis_1e-16_ohm_m2": 16.2}, "structure": {"cell": {"a": 3.903, "c": 7.815}, "sites": [["Co", "1a", 0, 0, 0], ["Pd", "1c", 0.5, 0.5, 0], ["Pd", "1d", 0.5, 0.5, 0.5], ["Pd", "4i", 0, 0.5, 0.2395], ["Ag", "1b", 0, 0, 0.5]], "relaxed_in": "r²SCAN", "starting_structure": "a calculated one from the Alexandria database"}, "ground_state": {"method": "r²SCAN", "program": "dft", "energy_above_hull_meV_per_atom": 25, "magnetic_order": "antiferromagnetic", "kind_of_order_is_decided_in_this_method": false}, "notes_on_the_results": {"notes": ["The plasma frequency is 4.73 eV in the ab plane and 3.22 along c, with a root mean square of 4.28. On their own k-mesh, these sums have 1.08 states per eV and atom at the Fermi level.", "The resistivity times λ is 9.20 × 10⁻¹⁶ Ω m² in the ab plane and 16.2 along c, with a harmonic mean of 10.8.", "The remaining notes are on the crystal's structure and ground state.", "The magnetic order is undecided, since the lowest states are too close to rank with confidence."]}, "run_times": {"this_property": ["r²SCAN single point with band energies, 79 runs (16 atoms, 392 k-points, spin-polarised): from 40 s (bands at 44 k-points) to 1.7 min (bands at 267 k-points) on 16 vCPUs (AMD EPYC), summing to 97 min.", "BoltzTraP2, band interpolation and Boltzmann transport, 5 runs (16 atoms): from 6 s (28 bands, 98 irreducible k-points) to 28 s (30 bands, 1,467 irreducible k-points) on 4 vCPUs (AMD EPYC), summing to 57 s.", "BoltzTraP2, band interpolation and Boltzmann transport, 2 runs (16 atoms, 30 bands): 2.8 min (3,900 irreducible k-points) and 14 min (10,710 irreducible k-points) on 32 vCPUs.", "Together these used 35 vCPU-hours."]}}